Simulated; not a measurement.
{"material": "amorphous SiO₂/largely crystalline HfO₂ with an oxide layer of 75% Y and 25% Li", "family": "dipole layers between amorphous silica and largely crystalline hafnia", "design": {"dopant": "Li", "codopant": "Y", "share": 75}, "added_cations_1e14_per_cm2": {"Li": 1.81, "Y": 5.44}, "method": "Learned potentials made this structure. NEP89 quenched the two films, and PET-MAD relaxed them, and then, with every mass set to 25 u, melted the middle of the stack at 5000 K, held it at 3200 K for 4.5 ps, cooled it to 1400 K in 9 ps and then to 100 K, and relaxed it. r²SCAN at 500 eV (PAW, Γ point, dipole correction) then relaxed it for up to 12 steps, towards 0.12 eV/Å. Atoms tagged 0 stayed where the potentials put them, and those tagged 2 moved as one body. The undoped stacks' and crystalline oxides' values were calculated beforehand in the DFT code, with the same PAW files. A threshold shift is the vacuum step of a blank, which is the same stack with a layer of HfO₂, less this stack's.", "check_against_measurements": "This method missed its check: for six elements, differences between mean shifts were 0.32 V off, where 0.25 was allowed and predicting no change gives 0.44. That supports a large change's direction, and not its size. The other quantities are unchecked. No measured shift was compared for Li. Measured with Y alone, in other stacks: −0.14 V for 0.1 nm of its oxide, and −0.22 V for 0.7 nm (Zheng et al., IEEE Transactions on Electron Devices, 2022).", "limits": "There is no silicon channel, gate metal or fixed charge, and the layer was put at the interface by hand. The potentials have no explicit long-range electrostatics. PET-MAD's energies favour large dipoles more than r²SCAN's do, so it probably exaggerates differences between layers. The slab's free faces can set its gap. The melt's height is fixed by an assumed volume for each oxide, which the added thickness mostly repeats.", "note": "This is one small glass. Its step scatters from glass to glass by 0.6 to 1.2 V, depending on the layer, so only the mean of many is a prediction. A state's shares are as the DFT code divides it among the atoms, and another division would give other shares.", "zero_of_the_shifts": "The blank only adds HfO₂ to HfO₂, which should shift nothing, yet its vacuum step lies 0.26 ± 0.05 V from that of the stack with no layer, for an unknown cause. So the zero of these shifts is unsure by about that much, and those from the blank were mostly more negative than the measured ones.", "threshold_shift_of_all_cells_V": {"mean": -0.529, "standard_error": 0.073, "cells": 128, "mean_from_the_stack_with_no_layer": -0.265}, "r2SCAN": {"vacuum_step_hafnia_less_silica_eV": -1.01, "slab_gap_eV": 4.261, "highest_filled_state_shares": {"O": 0.93, "Si": 0.0, "Hf": 0.01, "Li": 0.0, "Y": 0.06}, "lowest_empty_state_shares": {"O": 0.4, "Si": 0.0, "Hf": 0.6, "Li": 0.0, "Y": 0.0}, "threshold_shift_V": -0.67, "largest_force_left_eV_per_angstrom": 0.087, "dopants": {"Li": {"effective_coordination_number": 2.98, "oxygen_bond_angstrom": 2.01, "share_of_its_oxygens_on_Si": 0.57, "share_of_its_oxygens_on_Hf": 0.43}, "Y": {"effective_coordination_number": 4.69, "oxygen_bond_angstrom": 2.226, "share_of_its_oxygens_on_Si": 0.5, "share_of_its_oxygens_on_Hf": 0.5}}, "Si_O_Si_bridges": 41, "oxygens_on_one_Si": 14, "O_O_bonds": 0}, "structure_from_the_learned_potentials": {"cell_angstrom": [10.5, 10.5, 29.0], "elements": "O O Si O O Si O Si Si O O O Si O O O O O O O O O O Si O O O O O Si Si O Si Si O O O O Si O O O O Si Si O Si Si Si O O Si Si O Si O O O Si O O O Si O Si O O Si O O O Si O O Hf O O O Hf O Hf O O O O O O Hf O O Hf O O O O O Hf O Hf O Hf O Hf O Hf Hf O Hf Hf Hf O Hf O O Hf O O Hf O Hf O Hf O O O O O O O O Hf Hf O Hf O O O O Hf O Hf O O O Li O O Y O O Y Y O O Y Y O O O Li Y O", "tags": "101110010000011110111100011001100101111000100010100000101101001000011010121221211211122112111121122211222212222121212122112212211112111222211212111111111111111111", "positions_angstrom": [[6.247, 6.8, 10.787], [4.267, 9.809, 8.792], [2.963, 1.462, 11.629], [0.946, 7.959, 15.476], [1.478, 1.799, 12.083], [1.011, 0.326, 6.745], [6.202, 9.382, 6.872], [0.125, 9.132, 16.298], [4.406, 6.244, 7.214], [1.91, 1.123, 5.643], [3.037, 5.492, 7.604], [6.726, 3.792, 5.184], [10.164, 8.204, 6.632], [1.1, 6.481, 10.024], [3.265, 7.881, 16.831], [0.649, 9.084, 17.849], [1.353, 8.854, 12.691], [7.624, 4.59, 7.602], [2.21, 9.24, 10.309], [8.654, 10.445, 12.935], [4.24, 2.382, 12.14], [3.048, 1.23, 10.016], [8.337, 10.475, 7.862], [10.288, 6.881, 9.174], [7.386, 8.302, 8.911], [1.989, 4.09, 9.38], [6.731, 9.212, 14.398], [5.408, 3.419, 7.466], [9.9, 5.67, 8.168], [2.681, 8.993, 11.862], [7.209, 9.814, 12.99], [10.489, 1.35, 7.45], [3.357, 1.663, 6.17], [2.221, 5.341, 10.438], [8.288, 2.269, 6.53], [7.69, 0.423, 18.834], [3.712, 5.984, 10.359], [5.862, 0.434, 12.911], [7.528, 7.74, 10.431], [9.252, 4.658, 5.68], [2.946, 2.609, 7.451], [0.332, 9.541, 6.019], [3.393, 10.476, 12.263], [2.288, 4.052, 7.78], [7.985, 3.82, 6.212], [8.599, 2.178, 9.166], [7.854, 2.908, 10.421], [4.647, 9.438, 7.251], [2.79, 10.312, 9.28], [0.233, 6.815, 5.997], [1.908, 10.267, 7.969], [6.268, 4.406, 8.455], [8.918, 1.454, 7.769], [4.84, 5.424, 5.848], [5.869, 2.048, 12.425], [10.433, 8.205, 8.246], [2.029, 4.787, 11.922], [6.684, 3.954, 9.911], [7.622, 9.087, 7.526], [9.046, 7.118, 10.318], [4.16, 0.255, 6.398], [5.475, 5.844, 8.422], [2.624, 7.761, 15.375], [4.175, 7.852, 7.004], [10.364, 5.351, 6.636], [8.543, 8.26, 6.473], [1.026, 4.237, 6.778], [4.752, 6.588, 11.471], [7.13, 8.969, 11.518], [4.233, 2.712, 5.254], [6.82, 1.844, 11.136], [5.255, 3.833, 5.869], [0.31, 10.486, 15.488], [6.788, 0.745, 23.756], [7.05, 2.297, 19.586], [6.791, 4.245, 23.766], [1.536, 0.743, 23.756], [2.538, 6.27, 14.79], [2.832, 9.486, 23.387], [2.816, 1.319, 14.734], [6.955, 6.061, 19.673], [9.558, 2.493, 21.996], [2.704, 0.38, 18.842], [0.817, 2.576, 17.897], [10.064, 2.221, 13.993], [9.229, 7.745, 23.808], [6.836, 5.992, 21.804], [4.258, 0.1, 14.49], [5.993, 4.24, 20.026], [6.833, 9.495, 21.798], [4.669, 4.266, 17.985], [1.588, 3.965, 14.657], [5.332, 9.384, 18.244], [3.362, 5.601, 18.711], [6.837, 2.501, 21.802], [3.389, 8.864, 14.49], [0.53, 5.542, 15.322], [1.584, 5.989, 21.804], [2.835, 2.489, 23.39], [6.788, 7.746, 23.757], [6.677, 9.488, 19.717], [5.878, 2.467, 18.002], [8.084, 9.492, 23.382], [4.304, 9.488, 21.996], [0.17, 0.743, 22.282], [8.085, 2.491, 23.386], [5.027, 0.45, 16.266], [8.085, 5.992, 23.389], [2.833, 5.987, 23.391], [0.17, 7.742, 22.283], [3.978, 7.739, 23.814], [4.53, 0.902, 18.221], [3.983, 4.237, 23.816], [0.682, 4.1, 20.019], [5.419, 7.739, 22.286], [0.172, 7.868, 20.114], [4.307, 5.989, 22.003], [9.696, 7.498, 18.427], [1.536, 7.739, 23.759], [0.173, 4.242, 22.286], [9.786, 5.319, 13.893], [1.524, 9.461, 19.675], [9.229, 0.739, 23.807], [9.556, 9.493, 21.991], [5.615, 7.615, 20.198], [3.977, 0.734, 23.809], [1.587, 2.499, 21.803], [9.107, 8.61, 16.607], [7.88, 8.027, 19.105], [0.513, 0.732, 20.208], [4.207, 7.416, 18.484], [5.424, 4.241, 22.29], [3.507, 2.736, 18.8], [1.709, 2.309, 19.629], [5.476, 0.773, 20.141], [4.309, 2.492, 22.003], [1.583, 9.49, 21.8], [9.232, 4.24, 23.81], [5.418, 0.739, 22.284], [8.829, 5.728, 19.065], [10.071, 4.222, 18.268], [1.54, 4.242, 23.764], [2.904, 8.076, 19.773], [9.557, 5.992, 22.0], [2.061, 6.048, 19.996], [8.914, 3.521, 11.405], [4.087, 8.123, 11.726], [3.716, 4.459, 14.071], [6.308, 3.008, 13.6], [8.578, 3.149, 18.883], [7.258, 10.093, 16.413], [8.247, 3.08, 14.822], [4.391, 4.201, 16.098], [9.862, 3.968, 16.224], [0.204, 0.193, 13.238], [0.976, 2.171, 15.747], [7.996, 1.371, 15.873], [0.249, 6.081, 17.394], [4.833, 5.768, 12.806], [5.309, 9.456, 10.795], [0.214, 3.787, 12.564], [5.849, 6.064, 18.02]]}, "structure_after_r2SCAN": {"cell_angstrom": [10.5, 10.5, 29.0], "elements": "O O Si O O Si O Si Si O O O Si O O O O O O O O O O Si O O O O O Si Si O Si Si O O O O Si O O O O Si Si O Si Si Si O O Si Si O Si O O O Si O O O Si O Si O O Si O O O Si O O Hf O O O Hf O Hf O O O O O O Hf O O Hf O O O O O Hf O Hf O Hf O Hf O Hf Hf O Hf Hf Hf O Hf O O Hf O O Hf O Hf O Hf O O O O O O O O Hf Hf O Hf O O O O Hf O Hf O O O Li O O Y O O Y Y O O Y Y O O O Li Y O", "tags": "101110010000011110111100011001100101111000100010100000101101001000011010121221211211122112111121122211222212222121212122112212211112111222211212111111111111111111", "positions_angstrom": [[6.295, 6.637, 10.744], [4.267, 9.809, 8.792], [3.095, 1.228, 11.711], [1.257, 7.511, 15.52], [1.614, 1.499, 12.208], [1.011, 0.326, 6.745], [6.202, 9.382, 6.872], [0.406, 8.673, 16.323], [4.406, 6.244, 7.214], [1.91, 1.123, 5.643], [3.037, 5.492, 7.604], [6.726, 3.792, 5.184], [10.164, 8.204, 6.632], [1.132, 6.48, 9.979], [3.644, 7.39, 16.835], [0.965, 8.614, 17.863], [1.51, 8.597, 12.69], [7.624, 4.59, 7.602], [2.26, 9.136, 10.291], [8.762, 10.078, 12.958], [4.346, 2.176, 12.23], [3.064, 1.149, 10.08], [8.337, 10.475, 7.862], [10.288, 6.881, 9.174], [7.386, 8.302, 8.911], [1.93, 4.049, 9.355], [6.746, 8.918, 14.359], [5.408, 3.419, 7.466], [9.9, 5.67, 8.168], [2.791, 8.784, 11.809], [7.278, 9.566, 12.989], [10.489, 1.35, 7.45], [3.357, 1.663, 6.17], [2.175, 5.275, 10.43], [8.288, 2.269, 6.53], [8.059, -0.158, 18.756], [3.719, 5.786, 10.35], [6.031, 0.266, 12.959], [7.519, 7.642, 10.393], [9.252, 4.658, 5.68], [2.946, 2.609, 7.451], [0.332, 9.541, 6.019], [3.599, 10.219, 12.208], [2.288, 4.052, 7.78], [7.985, 3.82, 6.212], [8.599, 2.178, 9.166], [7.861, 2.863, 10.444], [4.647, 9.438, 7.251], [2.787, 10.266, 9.29], [0.233, 6.815, 5.997], [1.908, 10.267, 7.969], [6.268, 4.406, 8.455], [8.918, 1.454, 7.769], [4.84, 5.424, 5.848], [5.984, 1.871, 12.49], [10.433, 8.205, 8.246], [1.913, 4.714, 11.889], [6.692, 3.901, 9.902], [7.622, 9.087, 7.526], [9.055, 7.077, 10.301], [4.16, 0.255, 6.398], [5.475, 5.844, 8.422], [2.931, 7.317, 15.408], [4.175, 7.852, 7.004], [10.364, 5.351, 6.636], [8.543, 8.26, 6.473], [1.026, 4.237, 6.778], [4.808, 6.352, 11.435], [7.106, 8.834, 11.494], [4.233, 2.712, 5.254], [6.861, 1.761, 11.148], [5.255, 3.833, 5.869], [0.511, 10.04, 15.506], [7.259, 0.127, 23.76], [7.461, 1.724, 19.593], [7.262, 3.627, 23.77], [2.008, 0.125, 23.761], [2.843, 5.822, 14.836], [3.303, 8.868, 23.392], [3.115, 0.894, 14.771], [7.372, 5.477, 19.683], [10.029, 1.875, 22.001], [3.091, -0.182, 18.847], [1.267, 2.053, 17.874], [10.222, 1.852, 14.017], [9.701, 7.127, 23.813], [7.307, 5.374, 21.809], [4.545, -0.34, 14.536], [6.43, 3.643, 20.043], [7.304, 8.877, 21.803], [5.061, 3.699, 18.019], [1.883, 3.527, 14.609], [5.774, 8.799, 18.218], [3.78, 5.057, 18.724], [7.308, 1.884, 21.807], [3.615, 8.451, 14.499], [0.845, 5.072, 15.364], [2.056, 5.371, 21.809], [3.306, 1.871, 23.395], [7.26, 7.128, 23.762], [7.1, 8.897, 19.707], [6.272, 1.904, 18.021], [8.555, 8.874, 23.387], [4.776, 8.87, 22.001], [0.642, 0.125, 22.287], [8.556, 1.873, 23.391], [5.297, -0.055, 16.319], [8.556, 5.374, 23.394], [3.305, 5.369, 23.396], [0.641, 7.124, 22.288], [4.449, 7.121, 23.819], [4.914, 0.337, 18.276], [4.454, 3.62, 23.821], [1.093, 3.498, 20.05], [5.89, 7.122, 22.291], [0.636, 7.247, 20.093], [4.778, 5.372, 22.008], [10.102, 6.947, 18.431], [2.008, 7.121, 23.764], [0.645, 3.624, 22.291], [9.979, 4.863, 14.043], [1.932, 8.877, 19.674], [9.7, 0.122, 23.812], [10.027, 8.875, 21.996], [6.035, 7.025, 20.188], [4.448, 0.116, 23.814], [2.058, 1.881, 21.808], [9.405, 8.1, 16.619], [8.332, 7.436, 19.205], [0.928, 0.13, 20.217], [4.636, 6.862, 18.454], [5.895, 3.624, 22.295], [3.927, 2.164, 18.878], [2.107, 1.714, 19.627], [5.917, 0.17, 20.156], [4.781, 1.874, 22.008], [2.054, 8.872, 21.805], [9.704, 3.622, 23.815], [5.89, 0.122, 22.289], [9.226, 5.159, 19.023], [10.488, 3.66, 18.312], [2.011, 3.624, 23.769], [3.36, 7.54, 19.746], [10.028, 5.374, 22.005], [2.482, 5.551, 19.993], [8.94, 3.395, 11.46], [4.163, 7.89, 11.674], [4.053, 4.061, 14.136], [6.429, 2.822, 13.67], [9.028, 2.547, 18.95], [7.563, 9.674, 16.41], [8.471, 2.778, 14.88], [4.723, 3.704, 16.139], [10.202, 3.455, 16.278], [0.297, -0.158, 13.268], [1.259, 1.732, 15.711], [8.143, 0.973, 15.763], [0.685, 5.536, 17.429], [4.923, 5.472, 12.73], [5.296, 9.327, 10.807], [0.324, 3.45, 12.561], [6.275, 5.464, 18.022]]}, "run_times": ["melt and quench of 2 cells with the learned potential PET-MAD, 64 runs (162 atoms): 1,920 to 5,790 s each on 4 vCPUs (AMD EPYC, Intel Xeon).", "r²SCAN relaxation, 128 runs (162 atoms): 92 to 1,271 s each on 16 vCPUs (AMD EPYC, Intel Xeon).", "HSE06 single point, 4 runs (162 atoms): 438 to 804 s each on 16 vCPUs (AMD EPYC, Intel Xeon)."]}